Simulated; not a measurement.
{"material": "amorphous W₅₉Cu₂₉Al₁₂", "nominal_atomic_percent": {"Al": 12.0, "Cu": 29.0, "W": 59.0}, "how_its_cells_were_made": "The learned potential PET-MAD-S 1.6 cooled 6 melts of about 100 atoms (starting temperature 2900 to 3300 K) at 32 to 98 K/ps, with its pressure corrected to DFT's, to 45% of their starting temperature, and then to 300 K in a few ps. VASP, in r²SCAN at one k-point, without spin, then relaxed each glass's atoms and volume at 0 K. So fast a quench leaves more disorder than a real glass has, and the composition may really crystallise or unmix.", "cell": "Number 2 of 5. One cell's values scatter about the glass's.", "atoms_in_the_cell": {"Al": 12, "Cu": 28, "W": 58}, "structure": {"method": "A learned potential's quench, relaxed in r²SCAN by VASP.", "cubic_cell_side_angstrom": 11.348, "positions_angstrom": {"Al": [[1.23, 1.91, 6.64], [6.16, 2.22, 9.03], [6.19, 9.06, 6.84], [8.76, 2.07, 2.65], [11.19, 10.3, 10.19], [8.42, 7.56, 7.2], [8.47, 0.33, 7.45], [4.46, 8.44, 0.84], [1.01, 6.56, 6.73], [4.72, 6.87, 5.99], [2.6, 8.11, 4.91], [9.23, 8.45, 9.93]], "Cu": [[11.23, 2.28, 1.7], [4.67, 9.46, 4.99], [8.05, 6.55, 9.48], [6.53, 7.96, 4.54], [4.55, 8.93, 9.7], [9.7, 9.51, 0.61], [2.94, 5.57, 4.84], [6.08, 0.13, 6.07], [1.09, 9.09, 6.5], [8.55, 1.23, 5.08], [10.1, 0.99, 0.06], [7.05, 5.95, 5.85], [9.38, 3.84, 0.63], [8.29, 9.89, 5.61], [6.07, 11.01, 8.43], [10.0, 5.34, 10.1], [1.45, 3.7, 2.91], [6.98, 8.82, 9.09], [7.19, 2.35, 6.85], [3.66, 6.81, 8.27], [8.11, 3.84, 4.8], [10.56, 6.88, 8.33], [7.25, 8.82, 0.17], [10.71, 2.09, 4.12], [6.11, 6.61, 8.0], [7.17, 11.18, 3.93], [4.27, 7.4, 3.26], [2.73, 5.62, 2.4]], "W": [[2.99, 6.7, 10.98], [10.87, 1.18, 8.67], [0.04, 3.25, 10.58], [9.95, 10.92, 3.29], [1.66, 1.12, 3.28], [6.09, 1.37, 2.16], [4.37, 4.53, 9.43], [1.41, 0.99, 10.98], [4.02, 1.59, 7.18], [8.47, 6.29, 3.78], [9.87, 2.69, 6.54], [8.08, 4.63, 7.78], [0.46, 6.29, 3.93], [1.6, 11.06, 8.22], [0.18, 7.77, 11.11], [2.22, 2.59, 9.1], [8.23, 8.88, 2.79], [10.59, 7.94, 2.4], [5.75, 9.8, 2.47], [5.86, 2.62, 4.63], [8.35, 11.11, 10.0], [1.83, 7.91, 1.84], [2.63, 4.32, 7.24], [3.87, 0.35, 9.57], [7.99, 11.1, 1.36], [11.29, 4.11, 7.98], [8.83, 6.51, 0.86], [10.16, 4.55, 3.0], [0.71, 9.55, 3.94], [7.57, 2.03, 0.1], [10.19, 8.28, 5.3], [8.94, 2.72, 9.32], [5.71, 6.74, 10.53], [2.48, 11.11, 5.48], [5.51, 5.08, 3.95], [3.5, 0.64, 1.27], [2.48, 3.86, 0.33], [4.03, 3.07, 2.51], [0.67, 4.09, 5.3], [10.88, 11.28, 5.95], [6.57, 7.01, 1.99], [7.06, 4.5, 10.75], [3.15, 9.91, 2.83], [3.21, 2.83, 5.0], [5.3, 4.19, 6.92], [5.84, 11.09, 11.16], [1.43, 5.56, 9.45], [2.46, 9.79, 10.95], [4.83, 5.26, 1.04], [0.6, 10.65, 1.46], [9.85, 5.58, 5.91], [7.0, 4.07, 2.09], [1.59, 8.34, 8.92], [10.26, 9.65, 7.78], [4.92, 2.67, 11.33], [4.46, 0.5, 3.98], [3.63, 9.75, 7.48], [0.4, 5.4, 0.96]]}}, "density": {"method": "The volume that VASP's r²SCAN gave after the learned potential's quench.", "known_error": "Against 31 measured amorphous metals it was 3% high on average, and its root-mean-square error in a change was 9%.", "g_per_cm3": 14.5}, "resistivity": {"method": "Calculated by the Kubo–Greenwood formula, in r²SCAN without spin, by our plane-wave PAW DFT code, at 500 eV on a shifted 3×3×3 mesh. The formula's delta function is broadened to a half-width of 0.1 eV at 1/e of its height. The conductivity is averaged over the axes. The structure is VASP's relaxed one, with no thermal motion, so the temperature enters only by the Fermi function. Spin–orbit coupling, localisation beyond the cell, and a real sample's impurities, voids and surfaces are left out.", "known_error": "It narrowly missed our bar on 93 measured amorphous metals with under 40% of Mn, Fe and Co. It was about 10% low on average, and the root-mean-square error of the logarithm was 26% (32% among films), against 53% for one constant. By a split made afterwards, the 71 that are based on transition metals give 21% against 28%, with 83% of clearly different pairs in the right order, where our bar is 85%. All ten that measure over 300 µΩ cm came out at 0.4 to 0.7 of that. Only one of the 93 held nitrogen, and none was a boride or phosphide of an early transition metal.", "cautions": ["Some of these results are doubtful; see the notes after them."], "at_300_k_microohm_cm": 161.0, "at_other_broadenings_microohm_cm": {"0.05 eV": 142.0, "0.2 eV": 164.0, "0.4 eV": 157.0}, "notes_on_the_results": {"cautions": ["In this cell, Bragg reflections are stronger than in most of our glasses, and such partial order can lower the resistivity.", "Among the checked alloys that were calculated at 100 to 200 µΩ cm, one constant did as well as this method (22%), so a small difference from another such alloy may not be real."]}}, "density_of_states": {"method": "Our sums over the same levels, in r²SCAN without spin, by our plane-wave PAW DFT code, each broadened by exp(−x²/s²) with s = 0.15 eV, and counting both spins.", "known_error": "It wasn't checked against measurements. A measured Sommerfeld coefficient is larger than the bare one, by the electrons' coupling to vibrations and spins.", "at_the_fermi_level_per_ev_and_atom": 0.54}, "run_times": ["r²SCAN ground state and Kubo–Greenwood sums in our DFT code (98 atoms): 245 s on 16 vCPUs (AMD EPYC)."]}